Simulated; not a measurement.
{"formula": "InZr3N2", "space_group": "P6_3/mmc", "property": "surface energy and work function", "of": {"face": "(1 0 -1 0)", "termination": "0.5 In (out of InZr), with Zr (out of ZrN) at 0.94 Å, N (out of ZrN) at 1.88 Å, In0.5Zr (out of InZr) at 2.82 Å and ZrN at 3.76 Å beneath it as cut"}, "method": {"name": "r²SCAN on a slab", "program": "dft", "known_error": "In our r²SCAN tests, work functions were 0.2 eV too low on average and up to 0.7 (37 faces of 16 crystals), and five elements' mean surface energies within 21% of measurement; compounds' are untested."}, "notes": ["The surface stress is rough: in our test on one face of a metal, it went from 0.8 to 1.9 N/m with the mesh and the thickness.", "The cut isn't flat, but goes round some atoms.", "The cut breaks 30.1 Zr–Zr (3.21 to 3.26 Å), 12.1 Zr–N (2.29 Å), 6.0 In–In (3.26 Å) and 6.0 In–Zr (3.12 Å) bonds per nm², for the two new faces together.", "The slab is bare and stoichiometric. A learned potential (PET-OMat) chose its cut and starting positions, from which r²SCAN relaxed it, with its middle held. A reconstruction may have been missed, and no other thickness was tried."], "values": {"surface_energy_J_per_m2": 1.57, "work_function_eV": 3.4, "tensile_surface_stress_averaged_over_directions_N_per_m": 2.8, "outer_atoms_move_out_from_slab_middle_A": {"In": -0.12}}, "structure": {"cell": {"a": 3.258, "c": 20.374}, "sites": [["In", "2b", 0, 0, 0.25], ["Zr", "2a", 0, 0, 0], ["Zr", "4f", "1/3", "2/3", 0.128], ["N", "4f", "1/3", "2/3", 0.5642]], "relaxed_in": "r²SCAN", "starting_structure": "a calculated one from the Open Quantum Materials Database", "slab": {"atoms": 48, "thickness_A": 11.3, "surface_cell": {"a": 3.26, "b": 20.37, "gamma": 90.0}}}, "ground_state": {"method": "r²SCAN", "program": "dft", "energy_above_hull_meV_per_atom": 26, "magnetic_order": "none"}, "run_times": {"this_property": ["The learned potential PET-OMat, first guess at the structure, which DFT may not use (12 atoms): 11 s on 4 vCPUs (AMD EPYC).", "The learned potential PET-OMat, screening and relaxations of candidate slabs, 4 runs: from 29 s (at most 112 atoms, 1 face) to 2.4 min (at most 112 atoms, 13 faces) on 16 vCPUs, summing to 4.8 min.", "r²SCAN relaxation in a fixed cell (48 atoms, 24 k-points, cell with vacuum, 7 steps): 6 s on one H100 GPU.", "r²SCAN relaxation in a fixed cell (12 atoms, 144 k-points, cell with vacuum, 5 steps): 14 s on 16 vCPUs (AMD EPYC).", "r²SCAN single point, 5 runs: from 18 s (12 atoms, 1,156 k-points) to 3.4 min (48 atoms, 51 k-points, cell with vacuum) on 4 vCPUs, summing to 9.8 min.", "r²SCAN relaxation in a fixed cell (48 atoms, 24 k-points, cell with vacuum, 7 steps): 2.4 min on 16 vCPUs (AMD EPYC).", "r²SCAN single point (48 atoms, 51 k-points, cell with vacuum): 1.8 min on 16 vCPUs (AMD EPYC).", "Together these used 3.1 vCPU-hours and 6 s of an H100.", "These runs were for 3 cuts of its faces together."]}}